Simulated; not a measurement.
{"formula": "Na2Cu4S3", "space_group": "C2/m", "property": "point defect", "of": {"defect": "interstitial S"}, "method": {"name": "r²SCAN supercell at one k-point, searched from several starting structures in PBEsol, corrected for its size, and set against HSE06's band edges", "program": "VASP 6.6.1, with our DFT code for the band edges and the permittivity, and pydefect 0.10.1 for the correction"}, "notes": ["Charges from 0 to −2 were calculated, in a supercell of 54 atoms whose images lie 9.8 Å apart. There, at one mean-value k-point, away from Γ, VASP relaxed nine defect structures with PBEsol, and then, with r²SCAN, the best at each charge that the defect held. A relaxation stops, often at its first step in the second functional, once it is predicted to gain under 4 meV more in the first or 8 meV in the second, and that gain is counted. One that runs out of steps may have up to 50 meV left. The size correction (after Kumagai and Oba) uses a static permittivity of 10.3 to 16.0 by axis, from our DFT code's perturbation theory with r²SCAN. That functional gives this crystal a direct gap of only 0.13 eV, so the permittivity is a rough one, from a coarse k-mesh that avoids the points of high symmetry.", "Only its likeliest places were calculated, so a lower one may have been missed. Only the nearest neighbours are listed, so longer bonds may be left out.", "The remaining notes are on the crystal's structure and ground state.", "r²SCAN puts Cu's and Ag's filled d levels too high, so such a compound's gap is typically 0.6 to 1.1 eV too narrow, and can close."], "structure": {"cell": {"a": 15.959, "b": 3.798, "c": 10.198, "beta": 107.92}, "sites": [["Na", "4i", 0.1688, 0, 0.3423], ["Na", "4i", 0.3122, 0, 0.1573], ["Cu", "4i", 0.0896, 0, 0.0079], ["Cu", "4i", 0.0863, 0, 0.5869], ["Cu", "4i", 0.475, 0, 0.8676], ["Cu", "4i", 0.4843, 0, 0.6178], ["S", "4i", 0.0282, 0, 0.7722], ["S", "4i", 0.3355, 0, 0.8859], ["S", "4i", 0.3509, 0, 0.4554]], "relaxed_in": "r²SCAN", "starting_structure": "a measured one from the Crystallography Open Database"}, "values": {"host_band_gap_eV": 0.78, "stable_charges": [0], "further_charges_may_be_stable": true, "transition_levels": [], "formation_energy_with_fermi_level_at_valence_band_top_eV": {"0": 1.83}, "formation_energy_with_fermi_level_in_mid_gap_eV": 1.83, "growth_for_these_energies": {"favours_the_defect": "most", "chemical_potentials_from_elements_at_0_K_eV": {"S": -0.75}, "in_equilibrium_with": ["the phases into which the crystal would decompose, in its place", "elemental Cu", "solid NaCu₅S₃ from our own calculations", "solid Na₃Cu₄S₄ from the Materials Project"]}}, "ground_state": {"method": "r²SCAN", "program": "our DFT code", "energy_above_hull_meV_per_atom": 19, "magnetic_order": "none"}, "notes_on_the_results": {"notes": ["Aligned by the mean electrostatic potential, HSE06's valence-band top lies 0.61 eV below r²SCAN's, and its conduction-band bottom 0.03 eV above r²SCAN's, whose gap is 0.14 eV with the supercell's settings. Unless it is said below, a deep level stays put while those edges move, so its depth changes by that edge's shift.", "The defect is neutral at every Fermi level, with no level in the gap.", "At a charge of 0, it has 1 S at 2.06 Å, and one S atom has moved 0.7 Å away from it.", "These energies put the crystal 19 meV per atom above its competing phases of other formulas, which is within the functional's error, so it is taken as level with them, which narrows the chemical potentials' range or fixes them. From its element at 0 K, whatever else that would form, it costs 0.75 eV less.", "No run was made at a positive charge, since the search stops where PBEsol shows no level of the defect's own for more holes, so such a state isn't ruled out."], "on_the_method": {"known_error": "This sort of defect wasn't checked systematically, but donors' levels deeper than 0.1 eV were 0.4 eV from measured ones on average, and anion vacancies' 0.6 eV; formation energies were 0.5 eV off for Schottky and Frenkel pairs, nearly all in halides, and a like calculation of neutral oxygen vacancies was 0.8 eV off."}}, "run_times": {"this_property": ["Our DFT code, r²SCAN single point (18 atoms, 36 k-points): 15 s on 4 vCPUs (AMD EPYC).", "Our DFT code, HSE06 single point, 2 runs (18 atoms, 60 k-points): 3.0 to 3.8 min each on 16 vCPUs (AMD EPYC).", "Our DFT code, HSE06 single point with band energies (18 atoms, 60 k-points, bands at 5 k-points): 6.9 min on 16 vCPUs (AMD EPYC).", "Our DFT code, r²SCAN single point with band energies (18 atoms, 60 k-points, bands at 4 k-points): 18 s on 4 vCPUs (AMD EPYC).", "Our DFT code, r²SCAN DFPT permittivity and Born charges with their ground state (18 atoms, 36 k-points): 5.8 min on 16 vCPUs (AMD EPYC).", "Our DFT code, r²SCAN DFPT Γ-point phonons with their ground state (18 atoms, 36 k-points): 30 min on 16 vCPUs (AMD EPYC).", "pydefect, finite-size charge corrections, 5 runs: 2 to 3 s each on 4 vCPUs (AMD EPYC), summing to 12 s.", "Its runs, timed or not, include those on the perfect crystal, and any on an element, but not those behind its hull of competing phases."]}}